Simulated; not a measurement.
{"material": "amorphous B₆₆Ba₁₇Si₁₇ oxide", "family": "silicate glasses and oxynitrides", "design": {"base": "B", "second": "Ba", "second_percent": 17, "third": "Si", "third_percent": 17, "fourth": null, "fourth_percent": 0, "nitrogen": 0}, "nominal_atomic_percent": {"B": 26.4, "Ba": 6.8, "O": 60.0, "Si": 6.8}, "method": "One cell of this glass, which learned potentials quenched from the melt and DFT then relaxed. One cell's values scatter about the glass's. Springs kept the hot anions from pairing. So fast a quench leaves more disorder than a real glass has, and the composition may really crystallise or unmix. VASP then calculated the cells in r²SCAN+rVV10 at one k-point, without spin. A cell counts as relaxed if no force is over 0.15 eV/Å. A learned potential proposes how the ions follow a strain or a field, and directions in which it slides are pinned. That can leave one cell's modulus a fifth too high. The moduli are Voigt's averages, an upper bound. Neighbours are counted within 1.32 times the cation's usual distance to its three nearest anions, and their means are over the cations. The mean bond length averages each kind of bond's median. The formation energy is from the elements' crystals and molecules, whose runs had their own cutoff and k-meshes, with no correction. The electrons' responses are plain r²SCAN's. The spectrum is of independent electrons on a finer mesh, with the empty bands raised by HSE06's shift. Tauc's line is fitted where α is 30,000 to 200,000 per cm, and no gap is given where it ends well below the cells' lowest transitions. The index is at 633 nm, from ε∞ in a finite field, with that spectrum's dispersion.", "check_against_measurements": {"summary": "Against measurements on dense films and bulk glasses of oxides and oxynitrides, this method's mean error, and its root-mean-square error in a change, were: density 1% low and 5% (45 cases); Young's modulus 18% low and 21% (29 cases); index 1% high and 3% (34 cases); dielectric constant κ 3% low and 37% (76 cases); Tauc gap 13% low and 23% (31 cases, and 1 with no value). Over amorphous materials of all sorts, they were 1% high and 2% for 50 bond lengths, and 1% high and 13% for 53 coordination numbers. No formation energy or thermal conductivity was compared.", "properties": {"density": {"bar": "met", "least_change_taken_as_resolved": "12%"}, "Young's modulus": {"bar": "missed, with an error in a change of 21% (23% among films), against a bar of 11% and 64% for predicting no change", "least_change_taken_as_resolved": "26%"}, "refractive index": {"bar": "missed, with an error in a change of 4.1% among films, against a bar of 3.5% and 19% for predicting no change", "least_change_taken_as_resolved": "7%"}, "dielectric constant κ": {"bar": "missed, with an error in a change of 37% (45% among films), against a bar of 15% and 90% for predicting no change", "least_change_taken_as_resolved": "57%"}, "Tauc gap": {"bar": "missed, with an error in a change of 23%, against a bar of 9% and 39% for predicting no change", "least_change_taken_as_resolved": "26%"}, "mean bond length": {"bar": "missed, with an error in a change of 2.7% among films, against a bar of 2% and 22% for predicting no change", "least_change_taken_as_resolved": "4%"}, "mean coordination number": {"bar": "missed, with an error in a change of 13% (15% among films), against a bar of 10% and 69% for predicting no change", "least_change_taken_as_resolved": "17%"}}}, "atoms_in_the_cell": {"B": 26, "Ba": 7, "O": 60, "Si": 7}, "density_g_per_cm3": 2.816, "youngs_modulus_gpa": 35.446, "mean_coordination": 4.125, "mean_bond_length_angstrom": 1.902, "formation_energy_ev_per_atom": -2.781, "bulk_modulus_gpa": 25.486, "shear_modulus_gpa": 13.975, "failures": [], "structure_from_the_learned_potential": {"cubic_cell_side_angstrom": 11.241, "positions_angstrom": {"B": [[0.625, 3.649, 6.68], [8.737, 0.894, 9.516], [7.36, 8.672, 3.241], [6.384, 0.278, 9.052], [10.717, 6.03, 2.807], [5.269, 4.108, 1.791], [3.802, 10.431, 1.646], [2.057, 4.569, 10.455], [9.082, 3.381, 9.057], [10.5, 4.686, 5.045], [4.977, 7.65, 10.46], [10.98, 3.85, 10.602], [4.839, 2.143, 3.043], [0.854, 5.088, 1.151], [10.409, 8.101, 10.633], [5.588, 0.629, 0.302], [6.306, 9.081, 8.903], [8.585, 10.463, 2.119], [0.445, 9.993, 3.683], [4.96, 5.951, 6.911], [9.016, 6.698, 0.982], [8.404, 0.622, 6.012], [4.265, 1.245, 5.14], [6.914, 0.892, 2.377], [6.165, 1.113, 6.68], [9.448, 3.084, 6.629]], "Ba": [[3.727, 7.13, 2.484], [8.892, 6.624, 8.251], [5.702, 8.983, 5.904], [3.217, 10.554, 9.897], [0.185, 10.02, 7.617], [7.369, 5.559, 4.109], [5.784, 3.482, 9.188]], "O": [[3.924, 2.002, 4.044], [9.368, 7.213, 11.022], [3.488, 8.724, 4.524], [3.779, 7.497, 9.796], [11.108, 8.695, 0.432], [0.896, 4.346, 9.842], [3.448, 10.834, 2.905], [10.274, 5.582, 4.017], [6.095, 5.907, 6.252], [0.482, 4.546, 5.617], [5.916, 4.306, 0.567], [0.766, 5.79, 2.352], [9.387, 4.047, 5.489], [1.364, 10.323, 4.652], [0.659, 11.211, 0.062], [5.721, 10.319, 8.556], [3.178, 4.422, 9.634], [10.849, 2.831, 7.018], [9.796, 6.753, 2.115], [10.45, 9.511, 3.955], [2.11, 4.995, 0.538], [9.802, 4.212, 9.826], [3.751, 11.239, 5.391], [9.672, 10.753, 1.376], [5.883, 8.604, 10.154], [9.874, 8.304, 6.305], [4.388, 7.18, 7.269], [2.522, 8.957, 7.976], [5.56, 0.857, 10.189], [5.313, 5.01, 2.762], [7.993, 0.235, 2.88], [10.972, 4.56, 0.655], [5.156, 1.762, 6.033], [3.542, 9.282, 1.058], [2.127, 6.263, 8.084], [1.339, 0.814, 9.018], [4.436, 0.224, 0.904], [6.73, 0.85, 1.014], [8.733, 1.889, 6.254], [9.296, 10.84, 5.814], [7.039, 0.283, 6.0], [6.973, 5.616, 9.826], [7.782, 6.102, 1.151], [4.62, 2.888, 1.928], [6.082, 1.544, 3.24], [10.634, 8.287, 9.357], [5.278, 6.795, 0.267], [1.847, 3.666, 7.311], [7.998, 9.229, 2.137], [7.999, 8.842, 4.5], [6.26, 7.948, 3.259], [7.064, 8.418, 8.072], [7.735, 11.234, 9.426], [0.813, 10.128, 2.386], [10.031, 0.432, 9.503], [6.259, 1.306, 8.007], [8.761, 3.757, 7.767], [8.458, 2.244, 9.561], [11.133, 2.436, 10.822], [4.235, 4.808, 7.337]], "Si": [[2.988, 10.204, 4.324], [3.132, 7.543, 8.268], [2.747, 4.762, 8.054], [11.152, 10.176, 1.04], [6.566, 5.764, 0.098], [0.219, 1.048, 10.113], [9.403, 9.302, 5.194]]}}, "structure_relaxed_by_dft": {"cubic_cell_side_angstrom": 11.225, "positions_angstrom": {"B": [[0.66, 3.698, 6.693], [8.713, 0.871, 9.565], [7.299, 8.578, 3.177], [6.365, 0.309, 9.056], [10.684, 5.98, 2.794], [5.294, 4.121, 1.828], [3.751, 10.436, 1.651], [2.05, 4.603, 10.419], [9.031, 3.335, 9.081], [10.456, 4.587, 5.015], [4.984, 7.71, 10.431], [10.963, 3.876, 10.54], [4.85, 2.088, 3.053], [0.847, 5.073, 1.146], [10.432, 8.08, 10.563], [5.563, 0.617, 0.317], [6.339, 9.119, 8.847], [8.575, 10.348, 2.082], [0.384, 9.977, 3.67], [5.05, 6.027, 6.942], [9.012, 6.751, 0.99], [8.411, 0.536, 6.059], [4.205, 1.299, 5.167], [6.886, 0.751, 2.397], [6.139, 1.191, 6.702], [9.472, 3.019, 6.687]], "Ba": [[3.645, 7.112, 2.486], [8.843, 6.595, 8.214], [5.706, 9.075, 5.843], [3.2, 10.555, 9.874], [0.153, 9.994, 7.543], [7.369, 5.609, 4.114], [5.769, 3.504, 9.245]], "O": [[3.931, 2.068, 4.058], [9.371, 7.24, 11.003], [3.452, 8.753, 4.527], [3.779, 7.593, 9.761], [11.183, 8.68, 0.345], [0.889, 4.407, 9.79], [3.361, 10.857, 2.898], [10.19, 5.421, 3.941], [6.204, 5.977, 6.31], [0.476, 4.507, 5.562], [5.917, 4.372, 0.597], [0.76, 5.76, 2.356], [9.365, 3.942, 5.514], [1.294, 10.321, 4.647], [0.66, 0.01, 0.074], [5.697, 10.349, 8.523], [3.186, 4.468, 9.613], [10.874, 2.946, 7.157], [9.805, 6.772, 2.122], [10.36, 9.523, 3.934], [2.105, 4.985, 0.533], [9.773, 4.221, 9.768], [3.666, 0.055, 5.387], [9.636, 10.657, 1.304], [5.936, 8.608, 10.096], [9.915, 8.096, 6.201], [4.451, 7.258, 7.258], [2.529, 9.014, 7.903], [5.534, 0.882, 10.194], [5.29, 5.013, 2.81], [7.982, 0.106, 2.888], [10.944, 4.565, 0.63], [5.065, 1.791, 6.11], [3.514, 9.281, 1.056], [2.175, 6.319, 8.031], [1.317, 0.781, 8.959], [4.399, 0.244, 0.915], [6.723, 0.74, 1.029], [9.032, 1.679, 6.328], [9.102, 10.582, 5.896], [7.013, 0.43, 5.959], [6.949, 5.66, 9.824], [7.762, 6.182, 1.166], [4.744, 2.849, 1.929], [6.004, 1.33, 3.265], [10.632, 8.241, 9.275], [5.253, 6.856, 0.268], [1.92, 3.733, 7.254], [7.981, 9.116, 2.089], [7.987, 8.596, 4.432], [6.132, 7.971, 3.202], [7.116, 8.501, 7.996], [7.701, 11.207, 9.457], [0.775, 10.075, 2.375], [10.006, 0.41, 9.505], [6.305, 1.362, 8.029], [8.652, 3.609, 7.776], [8.453, 2.223, 9.685], [11.147, 2.46, 10.744], [4.312, 4.882, 7.357]], "Si": [[2.926, 10.226, 4.327], [3.16, 7.612, 8.22], [2.802, 4.823, 8.022], [11.148, 10.145, 0.999], [6.545, 5.831, 0.117], [0.217, 1.047, 10.072], [9.354, 9.128, 5.163]]}}, "run_times": ["melt and quench on the learned potential PET-MAD-S 1.6 (with VASP's single points, to correct its pressure), 6 runs (97 to 100 atoms): 6,690 to 7,162 s each on 4 vCPUs (AMD EPYC).", "r²SCAN+rVV10 relaxation in VASP, 6 runs (97 to 100 atoms): 262 to 1,286 s each on 16 vCPUs (AMD EPYC, Intel Xeon).", "r²SCAN response to a field in VASP, 4 runs (97 to 100 atoms): 725 to 1,635 s each on 16 vCPUs (AMD EPYC, Intel Xeon).", "r²SCAN+rVV10 force constants in VASP, 4 runs (97 to 100 atoms): 432 to 664 s each on 16 vCPUs (AMD EPYC, Intel Xeon).", "r²SCAN+rVV10 elastic constants in VASP, 6 runs (97 to 100 atoms): 688 to 1,514 s each on 16 vCPUs (AMD EPYC).", "HSE06 levels in VASP, 4 runs (97 to 100 atoms): 115 to 147 s each on 16 vCPUs (AMD EPYC, Intel Xeon).", "r²SCAN optical spectrum in VASP, 4 runs (97 to 100 atoms): 409 to 901 s each on 16 vCPUs (AMD EPYC, Intel Xeon).", "r²SCAN response to a field in VASP (again, by damped steps, as the Born charges had missed their sum rule) (97 atoms): 2,052 s on 16 vCPUs (AMD EPYC)."]}